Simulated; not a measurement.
{"formula": "RaMg2OsH8", "space_group": "P4_2/mmc", "property": "relaxed structure and formation energy", "method": {"name": "r²SCAN", "program": "dft", "known_error": "On compounds other than oxides and halides in our tests, it missed measured formation enthalpies by 0.06 eV per atom and volumes by 1.6% on average."}, "notes": ["A learned potential took the relaxation's first steps, and DFT finished it. No distortion of lower symmetry was looked for, except any that an order of spins or orbitals brings, so the crystal may be unstable against one.", "The values with spin–orbit coupling rest on a further run, with no atom moved. All the others leave it out.", "The hull is built from a list of measured and predicted phases of these elements, in the same method. Most of those were relaxed by a learned potential and then loosely by DFT, which in a few left the potential's cell as it was.", "In our tests the cohesive energies of 22 transition metals missed by 0.4 eV per atom on average, and a compound carries its elements' errors in proportion.", "The formation energy leaves out zero-point energy, which matters with so much hydrogen.", "A label such as H1 counts that element's sites, in the structure's order.", "The formation energy is relative to bcc Ra, hcp Mg, hcp Os and H₂ molecules.", "Our list of phases has no other structure of this formula, so none was compared.", "Nearly all the compounds of Ra from which the hull is built are copies of like elements' compounds, so a missing competing phase is likelier than usual.", "Radium has no stable isotope, so this crystal is radioactive.", "The gap in r²SCAN is typically 20 to 30% too narrow, by our tests.", "With spin–orbit coupling a gap in r²SCAN is usually too narrow, so it needn't be nearer the real one than the gap without."], "structure": {"cell": {"a": 5.031, "c": 10.917}, "sites": [["Ra", "2c", 0, 0.5, 0], ["Mg", "4i", 0, 0.5, 0.3599], ["Os", "2e", 0, 0, 0.25], ["H", "4g", 0, 0, 0.0953], ["H", "4k", 0.2444, 0.5, 0.5], ["H", "8n", 0.2409, 0.2409, 0.25]], "relaxed_in": "r²SCAN", "before_relaxation": {"source": "a guess, made by putting other elements into another crystal's structure, with its cell estimated from like compounds, by learned potentials and a fit to DFT's volumes", "space_group": "P4_2/mmc", "cell": {"a": 5.04, "c": 10.969}, "sites": [["Ra", "2c", 0, 0.5, 0], ["Mg", "4i", 0, 0.5, 0.3576], ["Os", "2e", 0, 0, 0.25], ["H", "4g", 0, 0, 0.0956], ["H", "4k", 0.2399, 0.5, 0.5], ["H", "8n", 0.2402, 0.2402, 0.25]]}}, "values": {"formation_energy_eV_per_atom": -0.48, "energy_above_hull_meV_per_atom": 0, "cohesive_energy_eV_per_atom": 3.12, "band_gap_eV": 2.48, "gap_is_direct": false, "least_direct_gap_eV": 2.59, "density_g_per_cm3": 5.69, "volume_Å3_per_atom": 11.51, "magnetic_order": "none", "formation_energy_with_spin_orbit_eV_per_atom": -0.477, "band_gap_with_spin_orbit_eV": 2.35, "least_direct_gap_with_spin_orbit_eV": 2.37, "dimensions_of_bonding": 3, "is_polar": false, "nearest_neighbours_Å": {"Os–H": 1.69, "Mg–H": 1.96, "Ra–H": 2.72}, "neighbours": {"Ra": "16 H (4 at 2.72, 4 at 2.82 and 8 at 3.26 Å)", "Mg": "8 H (2 at 1.96, 4 at 2.15 and 2 at 2.56 Å)", "Os": "6 H (2 at 1.69 and 4 at 1.71 Å) [OsH₆ octahedron]", "H1": "1 Os at 1.69 Å, 2 Mg at 2.56 Å and 2 Ra at 2.72 Å", "H2": "2 Mg at 1.96 Å (102° apart) and 2 Ra at 2.82 Å", "H3": "1 Os at 1.71 Å, 2 Mg at 2.15 Å and 2 Ra at 3.26 Å"}, "shortest_distances_of_other_pairs_Å": {"Mg–Os": 2.79, "Mg–Mg": 3.06, "Ra–Os": 3.71, "Ra–Mg": 3.87}, "lowest_mixture_of_other_formulas": [{"formula": "Mg2OsH6", "space_group": "Fm-3m", "share_of_atoms": 0.625, "formation_energy_eV_per_atom": -0.402, "structure_is_from": "the Materials Project"}, {"formula": "Ra2MgH6", "space_group": "P-3m1", "share_of_atoms": 0.25, "formation_energy_eV_per_atom": -0.505, "structure_is_by_analogy": true}, {"formula": "Ra2OsH6", "space_group": "Fm-3m", "share_of_atoms": 0.125, "formation_energy_eV_per_atom": -0.574, "structure_is_by_analogy": true}], "energy_above_that_mixture_meV_per_atom": -31}, "notes_on_the_results": {"notes": ["Through its 16 H, Ra shares faces with 10 Mg and 4 Os, edges with 4 Ra, and corners with 8 Ra. Through its 8 H, Mg shares faces with 5 Ra and 2 Os, an edge with 1 Mg, and corners with 6 Mg. Through its 6 H, Os shares faces with 4 Ra and 4 Mg.", "The relaxed crystal is itself among the listed phases, one built by analogy with a form of BaMg₂OsH₈.", "No moments survive from a start with parallel spins.", "The band gap is indirect, from A to M. At their nearest, the two edges' k-points lie 0.29 Å⁻¹ apart. The least direct gap lies at a point near k = (0.5, 0.5, 0.27). Here k is in the reciprocal axes of the conventional cell."]}, "run_times": {"relaxation_and_ground_state": ["The learned potential PET-MAD, first guess at the structure, which DFT may not use (24 atoms): 10 s on 4 vCPUs (AMD EPYC).", "r²SCAN single point, 3 runs (24 atoms): from 14 s (32 k-points) to 66 s (75 k-points, spin-polarised) on 4 vCPUs (Intel Xeon), summing to 1.7 min.", "r²SCAN relaxation (24 atoms, 75 k-points, 5 steps): 24 s on 16 vCPUs (Intel Xeon).", "r²SCAN single point with band energies (24 atoms, 75 k-points, bands at 43 k-points): 9 s on 16 vCPUs (Intel Xeon).", "r²SCAN single point with band energies (24 atoms, 75 k-points, bands at 19 k-points): 18 s on 4 vCPUs (Intel Xeon).", "r²SCAN+SOC single point with band energies, 2 runs (24 atoms, 32 k-points): 35 s (bands at 10 k-points) and 3.1 min (with a search for the band edges over many further k-points) on 16 vCPUs.", "Together these used 77 vCPU-minutes."]}}